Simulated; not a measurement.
{"formula": "Ba3Sr4O7", "space_group": "Immm", "property": "quasiparticle band gap", "method": {"name": "G₀W₀ from r²SCAN, without phonons or spin–orbit coupling, but for the values that name the coupling", "program": "dft", "known_error": "In our tests on 25 oxides such as SnO₂, CaO and LaAlO₃, G₀W₀ from r²SCAN missed 12 measured band gaps by 0.4 eV on average, either way, and lay 0.3 above 13 edges of absorption."}, "notes": ["For the gap with spin–orbit coupling, each band edge is moved as the coupling moves it in r²SCAN.", "Excitons absorb light below this gap: by some tens of meV in a covalent semiconductor, by up to several tenths of an eV in an oxide, and by 1 to 4 eV where molecular ions or separate groups, such as NO₂⁻ or VO₄³⁻, hold them.", "The DFT code gives the quasiparticle levels, and our own scripts extrapolate them in plane waves and k-points and interpolate them onto a denser mesh of k-points.", "Coordinates of k are in the reciprocal axes of the conventional cell."], "caution": "Some of these results are doubtful; see the notes after them.", "structure": {"cell": {"a": 3.763, "b": 5.336, "c": 26.466}, "sites": [["Ba", "2a", 0, 0, 0], ["Ba", "4i", 0, 0, 0.1451], ["Sr", "4i", 0, 0, 0.2852], ["Sr", "4i", 0, 0, 0.4282], ["O", "2d", 0.5, 0, 0.5], ["O", "4j", 0.5, 0, 0.0735], ["O", "4j", 0.5, 0, 0.2221], ["O", "4j", 0.5, 0, 0.3597]], "relaxed_in": "r²SCAN", "starting_structure": "a calculated one from the Materials Project"}, "values": {"band_gap_eV": 4.51, "gap_type": "indirect, but nearly direct", "valence_top_at": "zone-boundary point k = (0.5, 0, 0.5)", "conduction_bottom_at": "zone-boundary point k = (0, 0, 1)", "least_direct_gap_eV": 4.53, "least_direct_gap_at": "zone-boundary point k = (0.5, 0, 0.5)", "numerical_error_eV": 0.11, "quasiparticle_weight_at_valence_top": 0.76, "quasiparticle_weight_at_conduction_bottom": 0.84, "gap_between_the_same_states_in_r²SCAN_eV": 2.88, "gap_between_the_same_states_with_bare_exchange_eV": 11.8, "band_gap_with_spin_orbit_eV": 4.45, "least_direct_gap_with_spin_orbit_eV": 4.47}, "ground_state": {"method": "r²SCAN", "program": "dft", "energy_above_hull_meV_per_atom": 36, "band_gap_eV": 2.88, "magnetic_order": "none"}, "notes_on_the_results": {"notes": ["Other k-points, in another valley or along a flat band, lie so near an edge in energy that whether the gap is direct is too close to tell. Taken at face value, the valence band is 0.04 eV lower at a point near k = (0.33, 0, 0) than at the zone-boundary point k = (0.5, 0, 0.5), and the conduction band is 0.02 eV higher at the zone-boundary point k = (0.5, 0, 0.5) than at the zone-boundary point k = (0, 0, 1).", "In r²SCAN the conduction-band bottom is at the zone-boundary point k = (0.5, 0, 0.5), where G₀W₀'s band is too near its own bottom to tell which is lower.", "On 25 k-points, with the screening and the empty bands cut off at 100 eV, G₀W₀'s gap is an unconverged 3.88 eV. Extrapolating the mesh, from 15 and 25 points, changes that by 0.00 eV. Extrapolating the basis, by runs with harder PAW files and cutoffs of up to 260 eV on a coarser mesh, and by a remainder that is fitted to higher cutoffs in small cells, changes it by +0.63 eV. An edge lies between the mesh's points, where the correction is interpolated. The numerical error is about ±0.11 eV, mostly from the basis."]}, "run_times": {"this_property": ["G₀W₀@r²SCAN quasiparticle energies with their ground state, 3 runs (14 atoms): from 27 s (2×2×2 k-mesh, 659 bands, 100 eV screening cutoff) to 54 s (2×2×2 k-mesh, 705 bands, 105 eV screening cutoff) on 4 vCPUs (AMD EPYC), summing to 2.1 min.", "G₀W₀@r²SCAN quasiparticle energies with their ground state, 2 runs (14 atoms): 20 s (25 k-points, 659 bands, 100 eV screening cutoff) and 35 s (2×2×2 k-mesh, 1,335 bands, 165 eV screening cutoff) on 16 vCPUs (AMD EPYC).", "G₀W₀@r²SCAN quasiparticle energies with their ground state (14 atoms, 2×2×2 k-mesh, 2,586 bands, 260 eV screening cutoff): 40 s on 60 vCPUs (AMD EPYC).", "r²SCAN single point with band energies (14 atoms, 48 k-points, bands at 11 k-points): 12 s on 4 vCPUs (AMD EPYC).", "r²SCAN+SOC single point with band energies (14 atoms, 48 k-points, with a search for the band edges over many further k-points): 22 s on 16 vCPUs (AMD EPYC).", "Together these used 70 vCPU-minutes."]}}